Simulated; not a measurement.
{"formula": "CaTi4O9", "space_group": "P4/n", "property": "Seebeck coefficient against doping and temperature", "of": {"carriers": "electrons"}, "method": {"name": "Boltzmann equation at a constant relaxation time, on HSE06's bands with spin–orbit coupling, as our own script fitted them to its levels and r²SCAN's", "program": "The DFT code and BoltzTraP2 26.3.1", "known_error": "In our only tests with gaps over 1 eV in r²SCAN, on three oxides and TiCoSb, whose gaps reach 2.2 eV, it fell short of all 14 measured coefficients, typically by a third. Our checks add no k-points between the lines that a note describes, so a value can occasionally be off by several times what they show, above all where many bands cross near an edge, as in a supercell."}, "notes": ["Each mass is that of one parabolic band with as many electrons and the same conductivity or Seebeck coefficient.", "While one sign of carrier conducts, the coefficient depends on how the relaxation time changes with energy, and not on its length. The second set of values has scattering in proportion to the density of states, which in doped crystals missed measurements by more, nearly always falling short, and sometimes had the wrong sign.", "The highest power factor is sought among the dopings of 10¹⁷ to 10²¹ per cm³ that give the coefficient the carriers' own sign, and leave the Fermi level within 0.5 eV of the gap.", "Doping only moves the Fermi level in the static crystal's bands, which is crude at 10²¹ per cm³. Phonon drag and polarons are left out, and whether the crystal can be so doped or so heated isn't calculated.", "The remaining notes are on the crystal's structure and ground state.", "In a wide-gap oxide of Ti, V, Nb, Ta, Mo or W, the gap in r²SCAN is typically 0 to 15% below the measured edge of absorption, by our tests."], "caution": "Some of these results are doubtful; see the notes after them.", "structure": {"origin_choice": 2, "cell": {"a": 8.44, "c": 4.784}, "sites": [["Ca", "2c", 0.25, 0.25, 0.3318], ["Ti", "8g", 0.0384, 0.657, 0.1445], ["O", "2a", 0.25, 0.75, 0], ["O", "8g", -0.0028, 0.3235, 0.515], ["O", "8g", 0.0434, 0.1452, 0.0067]], "relaxed_in": "r²SCAN", "starting_structure": "a calculated one from the Materials Project"}, "values": {"net_doping_per_cm3": [1e+18, 1e+19, 1e+20, 1e+21], "seebeck_coefficient_microvolt_per_K": {"300 K": [-608, -410, -217, -53], "600 K": [-678, -480, -283, -96], "900 K": [-715, -517, -319, -126]}, "seebeck_coefficient_with_scattering_by_density_of_states_microvolt_per_K": {"300 K": [-574, -377, -192, -47], "600 K": [-660, -462, -266, -85], "900 K": [-699, -501, -304, -112]}, "seebeck_coefficient_by_axis_microvolt_per_K": {"a": {"300 K": [-609, -411, -217, -53], "600 K": [-679, -480, -283, -96], "900 K": [-716, -517, -319, -126]}, "c": {"300 K": [null, null, null, null], "600 K": [null, null, null, null], "900 K": [null, null, null, null]}}, "conductivity_over_relaxation_time_1e18_per_ohm_m_s": {"300 K": [0.022, 0.22, 2.2, 20], "600 K": [0.021, 0.21, 2.1, 19], "900 K": [0.02, 0.2, 2.0, 19]}, "conductivity_over_relaxation_time_by_axis_1e18_per_ohm_m_s": {"a": {"300 K": [0.033, 0.33, 3.3, 30], "600 K": [0.031, 0.31, 3.1, 29], "900 K": [0.03, 0.3, 3.0, 28]}, "c": {"300 K": [null, null, null, null], "600 K": [null, null, null, null], "900 K": [null, null, null, null]}}, "fermi_level_above_the_conduction_band_bottom_eV": {"300 K": [-0.12, -0.06, 0.01, 0.15], "600 K": [-0.29, -0.17, -0.04, 0.14], "900 K": [-0.48, -0.3, -0.11, 0.13]}, "conductivity_mass_in_electron_masses": {"300 K": [1.3, 1.3, 1.3, 1.4], "600 K": [1.3, 1.3, 1.4, 1.5], "900 K": [1.4, 1.4, 1.4, 1.5]}, "seebeck_mass_in_electron_masses": {"300 K": [2.4, 2.4, 2.4, 1.8], "600 K": [2.1, 2.1, 2.1, 1.7], "900 K": [1.9, 1.9, 1.8, 1.6]}, "highest_power_factor_over_relaxation_time_1e10_W_per_m_K2_s": {"300 K": 11, "600 K": 23, "900 K": 32}, "doping_at_that_power_factor_per_cm3": {"300 K": 2e+20, "600 K": 4e+20, "900 K": 6e+20}, "seebeck_coefficient_at_that_power_factor_microvolt_per_K": {"300 K": -159, "600 K": -167, "900 K": -173}, "gap_of_these_bands_eV": 4.34}, "ground_state": {"method": "r²SCAN", "program": "dft", "energy_above_hull_meV_per_atom": 114, "magnetic_order": "none"}, "notes_on_the_results": {"notes": ["The bands are r²SCAN's, corrected by a fit to HSE06's own levels at 36 k-points. Near the edges the fit misses a point that is left out of it by about 1 meV, on average.", "The bands have a gap of 4.34 eV, against a gap of 3.02 eV in r²SCAN with spin–orbit coupling.", "Within 0.3 eV of their bottom, the conduction bands have minima at Γ (one valley).", "The sums count the calculated bands' states within 1.2 eV of the band edges, with BoltzTraP2's limit on the Fermi function's argument (fd._FD_XMAX) set to 60. For the second set, our script finds the mean squared velocity at each energy in bins of 0.005 meV, on up to eight randomly shifted k-meshes.", "BoltzTraP2 interpolated the bands from 432 k-points that symmetry leaves distinct, and misses further points near the edges by about 1 meV. The crystal's lattice planes lie up to 8.4 Å apart, so each k-point near a band edge was put on a line of 16 across the zone, at right angles to those planes. As a check, the sums were repeated with lines of half as many, with other random shifts. That changes the given tables of Seebeck coefficients and conductivities by 5% or less, with a coefficient's size taken as at least 86 μV/K and at most 500. Any that it changes by over 5%, or doesn't give, is null, as is an axis's coefficient wherever its conductivity is. So is any mass or power factor that rests on one, or itself changes by over 10%, or whose best doping isn't settled. The values along an axis are null wherever it conducts under 2% as well as the best, since the fit's errors of a few meV can exceed the bands' own dispersion along it.", "The values without an axis are for grains of all orientations side by side. It can conduct under 5% as well along c as it does at best, so the coefficient there is of little use.", "The remaining notes are on the crystal's structure and ground state.", "Another structure of this formula, one built by analogy in space group Pmmn, lies 83 meV per atom below the crystal."]}, "run_times": {"this_property": ["r²SCAN+SOC single point with band energies, 4 runs (28 atoms, 24 k-points): from 10 s (bands at 6 k-points) to 40 s (bands at 46 k-points) on 16 vCPUs, summing to 2.1 min.", "Gaussian-process model of a hybrid's correction to the bands, 3 runs: 2 s each on 4 vCPUs (AMD EPYC), summing to 6 s.", "HSE06+SOC single point with band energies, 4 runs (28 atoms, 12 k-points, light settings): from 53 s (bands at 6 k-points) to 2.1 min (bands at 9 k-points) on 32 vCPUs, summing to 6.2 min.", "r²SCAN+SOC single point with band energies, 6 runs (28 atoms, 24 k-points): from 1.9 min to 5.0 min (both of those: bands at 57 k-points) on 16 vCPUs (Intel Xeon), summing to 15 min.", "BoltzTraP2, band interpolation and Boltzmann transport, 2 runs (28 atoms, 22 bands): 27 s (152 irreducible k-points) and 33 s (432 irreducible k-points) on 4 vCPUs (Intel Xeon).", "BoltzTraP2, band interpolation and search for valleys (28 atoms, 22 bands, 94 irreducible k-points): 4 s on 4 vCPUs (Intel Xeon).", "Together these used 8.0 vCPU-hours."]}}